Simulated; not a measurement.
{"film": "amorphous In–Zn oxide (In:Zn = 1:3)", "defect": "one added H", "method": "Plane-wave PAW DFT in VASP 6.6.1, with the potentials In_d, Ga_d_GW, Zn, O and H, at 450 eV, in a periodic amorphous cell of about 72 metal atoms, made self-consistent at the one k-point (¼, ¼, ¼). Each run begins with a rough one in PBEsol, which in a charged cell gives a BRMIX warning, as it starts from neutral atoms. Every run is a single point at a structure that r²SCAN relaxed in our DFT code, in a cell that a learned potential had quenched. A defect's structure is a minimum from a search about one site. It needn't be the lowest there, nor its charge the stable one. The cell has one defect for about 100 O, and a uniform background cancels any charge. Its O are matched to the perfect film's by the least movement, which also names any vacant site, and a distance from the defect is from the nearest of that site and its H. r²SCAN and LAK are meta-GGAs, and HSE06 is a screened hybrid. A quadrupole coupling, as NMR sees it, is C_Q = eQV_zz/h, where V_zz is the largest principal value in size of the electric field gradient at the nucleus, with the atoms at rest and no spin. η is that tensor's asymmetry, from 0 to 1, and near 1 the sign of C_Q means little. Q is 2.85783 for ²H, −25.58 for ¹⁷O, 772 for ¹¹⁵In, 107 for ⁷¹Ga and 122 for ⁶⁷Zn, in mb (Pyykkö, Mol. Phys. 116, 1328, 2018), the last good to 8%. The cores are frozen, so their polarisation is left out. The atoms described are any H, any hydroxyl's O, the nearest metal to any H on metal and, where electrons are trapped, the nearby metal or pair of metals whose spheres gain most s electrons in r²SCAN. Beside an H, those must also match the metals that hold the electrons in our DFT code. If that leaves no O or no metal, the most changed one is added, which is that within 4 Å whose 1s level the defect moves most, up or down. In, Ga and Zn count as bonded to O within 2.65, 2.35 and 2.5 Å, and to H within 2.45, 2.2 and 2.25, and H to O within 1.3.", "film's_making": "The film is modelled by 7 cubic, periodic and stoichiometric cells of 153 atoms, with no surface and no hydrogen of their own. A learned potential cooled each from a melt, at 30 K/ps from 1,900 to 700 K, at no pressure. Most compositions were cooled more slowly, but those like this one then tend to crystallise. 3 more of this film's cells were dropped for beginning to crystallise. r²SCAN relaxed the cells to zero pressure, though a cube keeps a shear stress of about 1 GPa, and aged them: it put a vacancy (neutral, and +2) or a proton at each O, or a hydride beside each metal atom, relaxed, undid that and relaxed again, and kept any form that was over 0.04 eV lower with no O–O or metal–metal bond. A wider search can still find lower ones. A sputtered or ALD film isn't made so, and its structure may differ.", "known_errors": "Against PySCF's r²SCAN with all electrons in 11 small molecules, the gradients at In, Ga and Zn were on average 10 to 12% too small with the usual potentials, and 2 to 4% with semicore ones, which free the next s and p shells. With either they were about 4% too small at O, and 3% too large at H. In four cells of amorphous InGaZnO₄, semicore potentials raised In's by 10%, Ga's by 9% and Zn's by 4%. No value here is corrected for that. In five defects' cells with the usual potentials, a cutoff of 600 eV or four k-points moved an element's in r²SCAN by under 1% on average. No larger cell was tried, and no second code has repeated a film.", "lab_check": "Against seven measured couplings of Zn, Ga and O in crystalline oxides and hydroxides, r²SCAN's median miss was 20%, which misses our bar of 15%, LAK's 20% and HSE06's 18%. r²SCAN's were 20 to 26% too small at three Ga, 43% at the one Zn, and up to 17% too large at three O. With semicore potentials, which we tried afterwards, its median miss was 18%. We found none at In or H, or in a film.", "series": "Quadrupole couplings: added H atoms in amorphous In–Zn oxide (In:Zn = 1:3)", "cell": {"name": "cell 1, site 94", "atoms_with_no_defect": "In18 Zn54 O81", "side_Å": 12.35, "film's_density_g/cm³": 6.03}, "charge": "−1", "hydrogen_is": "a hydroxyl", "atoms_within_4_Å_of_the_defect_or_described_below,_by_their_numbers_in_this_cell,_xyz_in_Å": "H 153: 0.00 0.00 0.00; O 94: 0.05 0.93 -0.26; O 128: 0.21 -2.11 -0.24; Zn 62: 0.81 0.79 -2.06; O 130: -1.44 0.03 2.00; O 117: 1.90 -0.34 1.53; In 7: 0.18 -1.52 1.93; Zn 46: -1.10 -1.69 -1.58; In 11: -1.20 2.02 1.07; Zn 48: 1.94 1.62 1.23; O 124: -0.35 -0.46 -2.94; O 114: -2.71 -1.16 -0.66; O 90: 2.59 -0.15 -1.81; Zn 28: 3.08 -0.81 0.01; O 136: 0.57 2.37 2.30; Zn 31: -2.91 -1.17 1.31; Zn 35: -3.23 0.56 -1.42; O 146: -3.12 1.82 0.16; O 95: 1.02 2.71 -2.26; Zn 21: 1.66 -3.03 -1.26; O 72: -1.79 -2.72 1.78; O 144: 3.01 2.22 -0.23; Zn 26: -0.67 -3.78 0.58; O 152: -1.08 3.78 -0.55; In 8: 2.62 -5.51 -0.79", "about_this_form": ["Its H is bonded as at charge +1, and metals nearby trap the two further electrons. Except in Ga-rich films with no In, such forms nearly always lie over their site's form at +1 in HSE06, even with the Fermi level at the conduction edge.", "The film doesn't go back once this defect is undone, so its changes include a lasting rearrangement."], "nuclei": [{"nucleus": "²H of atom 153", "is": "a hydroxyl's H", "neighbours_(and_how_many_O_each_metal_has)": "nearest O at 0.966 and 2.13 Å; its O has Zn at 1.96 Å (4 O), In at 2.13 Å (6 O)", "C_Q_MHz": {"r²SCAN": 0.295, "LAK": 0.295, "HSE06": 0.296}, "η": {"r²SCAN": 0.06, "LAK": 0.06, "HSE06": 0.06}}, {"nucleus": "¹⁷O of atom 94", "is": "a hydroxyl's O", "neighbours_(and_how_many_O_each_metal_has)": "Zn at 1.96 Å (4 O), In at 2.13 Å (6 O); H at 0.966 Å", "from_the_defect_Å": 0.97, "in_the_perfect_film": "Zn at 1.92 Å (4 O), In at 2.09 Å (6 O), In at 2.15 Å (5 O)", "moved_from_there_Å": 0.43, "in_the_perfect_film_in_r²SCAN": {"C_Q_MHz": 3.49, "η": 0.4}, "C_Q_MHz": {"r²SCAN": -6.37, "LAK": -6.72, "HSE06": -6.39}, "η": {"r²SCAN": 0.8, "LAK": 0.69, "HSE06": 0.84}}, {"nucleus": "¹¹⁵In of atom 8", "is": "a metal with a share of the trapped electrons", "neighbours": "O at 2.13, 2.15, 2.27 and 2.35 Å; nearest metal Zn at 2.70 Å", "from_the_defect_Å": 6.16, "in_the_perfect_film": "O at 2.09, 2.10, 2.11, 2.16, 2.45 and 2.58 Å; nearest metal Zn at 2.99 Å", "moved_from_there_Å": 0.49, "s_electrons_gained_in_r²SCAN": 0.1, "in_the_perfect_film_in_r²SCAN": {"C_Q_MHz": 265, "η": 0.08}, "C_Q_MHz": {"r²SCAN": 176, "LAK": 186, "HSE06": 189}, "η": {"r²SCAN": 0.67, "LAK": 0.76, "HSE06": 0.73}}], "other_atoms_within_4_Å": {"columns": "the atom (and its neighbours), its distance from the defect in Å, C_Q in MHz in the perfect film in r²SCAN, the same here in r²SCAN, LAK and HSE06, and η here in r²SCAN", "rows": ["O 128 (InZn3) 2.13 -1.82 -2.04 -1.94 -2.15 0.14", "Zn 62 (4 O) 2.35 17.3 -17.3 -17.5 -18.0 0.30", "O 130 (In3Zn) 2.47 -0.96 1.16 1.10 1.31 0.70", "O 117 (In2Zn2) 2.47 -1.40 -2.34 -2.18 -2.46 0.27", "In 7 (6 O, was 5 O) 2.47 179 132 132 140 0.60", "Zn 46 (4 O) 2.56 -20.3 14.7 15.0 15.1 0.49", "In 11 (6 O) 2.58 285 204 201 212 0.09", "Zn 48 (4 O) 2.81 -24.8 -20.8 -21.2 -21.8 0.93", "O 124 (Zn4) 2.99 2.10 2.40 2.20 2.52 0.28", "O 114 (Zn4) 3.03 1.59 2.00 2.00 2.02 0.68", "O 90 (Zn4) 3.16 -2.33 2.42 2.40 2.42 0.46", "Zn 28 (4 O) 3.18 -15.0 9.9 10.2 10.3 0.57", "O 136 (In2Zn2) 3.35 1.25 1.78 1.68 1.88 0.50", "Zn 31 (4 O) 3.40 9.7 -15.2 -15.5 -16.0 0.72", "Zn 35 (4 O) 3.58 45.5 44.8 45.7 45.0 0.28", "O 146 (In2Zn2) 3.62 1.66 1.25 1.15 1.34 0.56", "O 95 (Zn4) 3.67 3.02 -2.66 -2.54 -2.74 0.53", "Zn 21 (3 O, was 4 O) 3.68 -11.6 11.1 10.1 10.5 0.70", "O 72 (InZn3, was Zn3) 3.71 2.87 1.47 1.29 1.56 0.77", "O 144 (InZn3) 3.75 3.15 3.63 3.49 3.71 0.62", "Zn 26 (4 O, was 3 O) 3.89 55.3 -23.0 -23.4 -24.2 0.76", "O 152 (In2Zn2) 3.97 3.31 2.92 2.79 3.01 0.68"]}, "run_times": ["r²SCAN ground state, with core levels and field gradients, in VASP, 2 runs (153 to 154 atoms): 464 to 521 s each on 16 vCPUs (AMD EPYC).", "LAK ground state, with core levels and field gradients, in VASP (154 atoms): 434 s on 16 vCPUs (AMD EPYC).", "HSE06 ground state, with core levels and field gradients, in VASP (154 atoms): 2,477 s on 16 vCPUs (AMD EPYC)."]}